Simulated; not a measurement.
{"formula": "CsLiCoSe2", "space_group": "I-4m2", "property": "altermagnetism and spin splitting", "method": {"name": "r²SCAN+rVV10", "program": "dft", "known_error": "Its classing of a given order agreed with a second analysis for all 137 antiferromagnets in our tests, so it is as sure as the calculated order and structure."}, "notes": ["In the calculated order, spins are opposed in all of the Co–Co pairs at 4.14 Å and in none at 5.86 Å. The real crystal's pattern can be another.", "The remaining notes are on the crystal's structure and ground state.", "Without a U, the gap in r²SCAN+rVV10 of a compound with moments on an open d shell can be several times too narrow.", "r²SCAN+rVV10 can choose the wrong magnetic order, or give one to a crystal that really has none."], "values": {"is_altermagnet": false, "largest_spin_moment_within_a_sphere_μB": 2.33}, "structure": {"cell": {"a": 4.143, "c": 14.417}, "sites": [["Cs", "2a", 0, 0, 0], ["Li", "2c", 0, 0.5, 0.25], ["Co", "2d", 0, 0.5, 0.75], ["Se", "4e", 0, 0, 0.3441]], "relaxed_in": "r²SCAN+rVV10", "starting_structure": "a calculated one from the Alexandria database"}, "ground_state": {"method": "r²SCAN+rVV10", "program": "dft", "energy_above_hull_meV_per_atom": 0, "magnetic_order": "antiferromagnetic"}, "notes_on_the_results": {"notes": ["It isn't an altermagnet, since a translation takes one spin's atoms to the other's, which makes the two spins' bands the same at every k-point. None of the orders that were searched is one."]}}